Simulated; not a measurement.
{"formula": "Ca4Al6CrO16", "space_group": "I-4", "property": "electronic permittivity and Born charges", "method": {"name": "HSE06 perturbation theory, with the ions held, on the structure from r²SCAN", "program": "dft", "known_error": "In our tests of HSE06 on 19 crystals without moments, the electronic permittivity was typically 2% from the measured one, and at worst 35% too low."}, "notes": ["The indices and the reflectance, at normal incidence, hold well below the gap and above the vibrations, and the polarisability is by Clausius and Mossotti's relation. A single permittivity is a mean over directions, and the single index and the reflectance follow from the mean electronic permittivity. The principal indices are listed lowest first, and the birefringence is their spread.", "Tensors have x along a and y in the plane of a and b, and a Born tensor is that of the atom at its site's listed position, with a row for each direction of the field. An element's sites are numbered in the structure's order.", "The structure's stability wasn't tested in HSE06.", "The remaining notes are on the crystal's structure and ground state.", "In a chromate or an alkali metal's vanadate, the gap in r²SCAN can be too wide, as four were by 15 to 23% in our tests."], "values": {"electronic_permittivity": 2.56, "refractive_index": 1.6, "principal_refractive_indices": [1.599, 1.599, 1.603], "birefringence": 0.003, "reflectance_below_the_gap": 0.053, "electronic_polarisability_Å3_per_formula_unit": 32.7, "electronic_permittivity_tensor": [[2.56, 0, 0], [0, 2.56, 0], [0, 0, 2.57]], "born_charges_e": [{"site": "Ca", "mean": 2.41, "tensor": [[2.46, 0.05, 0.1], [-0.1, 2.34, 0.01], [-0.05, 0, 2.43]]}, {"site": "Al1", "mean": 2.6, "tensor": [[2.74, -0.04, 0], [0.04, 2.74, 0], [0, 0, 2.33]]}, {"site": "Al2", "mean": 2.5, "tensor": [[2.58, 0, 0], [0, 2.58, 0], [0, 0, 2.35]]}, {"site": "Al3", "mean": 2.49, "tensor": [[2.58, -0.01, -0.02], [-0.03, 2.29, 0.1], [0.02, 0.04, 2.6]]}, {"site": "Cr", "mean": 3.15, "tensor": [[3.13, -0.18, 0], [0.18, 3.13, 0], [0, 0, 3.2]]}, {"site": "O1", "mean": -1.44, "tensor": [[-0.81, 0.32, -0.28], [0.36, -2.05, 1.21], [-0.31, 1.18, -1.44]]}, {"site": "O2", "mean": -1.91, "tensor": [[-1.87, -0.01, -0.08], [-0.05, -1.9, -0.4], [-0.02, -0.42, -1.95]]}, {"site": "O3", "mean": -1.8, "tensor": [[-1.76, -0.18, 0.1], [-0.15, -1.83, -0.52], [0.08, -0.52, -1.82]]}, {"site": "O4", "mean": -1.82, "tensor": [[-1.91, 0.47, 0.03], [0.49, -1.76, 0.09], [0.14, 0.06, -1.79]]}]}, "structure": {"cell": {"a": 9.233, "c": 9.385}, "sites": [["Ca", "8g", 0.2078, 0.2608, 0.0246], ["Al", "2a", 0, 0, 0], ["Al", "2b", 0, 0, 0.5], ["Al", "8g", 0.0142, 0.2482, 0.7449], ["Cr", "2c", 0, 0.5, 0.25], ["O", "8g", -0.0135, 0.6446, 0.1493], ["O", "8g", 0.0229, 0.8419, 0.9042], ["O", "8g", 0.0692, 0.1484, 0.5963], ["O", "8g", 0.1481, 0.6647, 0.7039]], "relaxed_in": "r²SCAN", "starting_structure": "a calculated one from the Materials Project"}, "ground_state": {"method": "r²SCAN", "program": "dft", "energy_above_hull_meV_per_atom": 22, "magnetic_order": "none"}, "run_times": {"this_property": ["HSE06 single point (27 atoms, 2×2×2 k-mesh): 14 s on 16 vCPUs (AMD EPYC).", "HSE06 DFPT permittivity and Born charges with their ground state (27 atoms, 2×2×2 k-mesh, further k-points of its own for the field's response): 51 s on 16 vCPUs (AMD EPYC).", "Together these used 17 vCPU-minutes."]}}